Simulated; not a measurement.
{"reaction": "Ta(OEt)5 → Ta(OH)(OEt)4 + C2H4", "what": "Loss of an alkene from OEt in pentaethoxotantalum, in the gas", "ligands": {"OEt": "ethoxo", "OH": "hydroxo"}, "about": "Each species is calculated as one uncharged molecule in vacuum, in its lowest form found, whatever its form in a real solid, liquid or vapour. Molecules are chosen to fill series, and some have never been made.", "series": ["Loss of an alkene from OEt in M(OEt)5, in the gas", "Loss of an alkene from X in TaX5, in the gas", "Loss of an alkene from OEt in Ta(OEt)Z4, in the gas"], "method": {"program": "The DFT code, in Gaussian basis sets, with all electrons and scalar relativity (X2C).", "structures": "Shapes, conformers and spins were searched with the learned potential OrbMol-v2. The lowest few of each spin were then relaxed in PBE0-D3(BJ), which also gave the harmonic vibrations. That used x2c-TZVPPall on C and H, and the energies' basis on other atoms.", "energies": "Single points on those structures, each with a search for lower electronic states, in x2c-TZVPPall (quadruple zeta from K on) with added diffuse functions, and with no counterpoise correction. Open shells are unrestricted, and so is a singlet where that lowers it. Each species has the spin that is lowest in ωB97M-V, which is the main method. ωB97M(2) is a double hybrid.", "CCSD(T)": "On restricted Hartree–Fock orbitals, in x2c-TZVPPall, plus MP2's change on going to x2c-QZVPPall with added diffuse functions. Hf to Hg instead have cc-pwCVTZ-PP and cc-pwCVQZ-PP, with core potentials. The valence is correlated, with any shells just under it, and the rest is frozen. It isn't extrapolated to a complete basis.", "thermal_terms": "An ideal gas at 1 bar, of rigid rotors with PBE0-D3(BJ)'s unscaled harmonic vibrations. The entropy of modes under about 100 cm⁻¹ is damped by Grimme's formula. Only one conformer counts, so entropies and free energies of floppy molecules are rough. All the methods share these terms, and the spin–orbit shift.", "charges_and_bond_orders": "Intrinsic charges and spin populations come from the DFT code's own form of intrinsic atomic orbitals, and bond orders are Wiberg–Mayer indices in similar orbitals.", "spin_orbit_coupling": "Its shift is that of self-consistent two-component PBE0, in a triple-zeta basis with spin–orbit core potentials on heavy atoms. A light degenerate radical has its first-order lowering instead, and a free F, Cl or Br atom has its hydride's shift plus that lowering (an atom's from the DFT code's built-in PBE atom)."}, "check_against_measurements": "This kind of step is unchecked, as the check had no such case. On 16 measured enthalpies of reductive elimination (of H2, CH4, SiH4 or a halogen, mostly from groups 13 and 14), ωB97M-V is off by a mean of 11 kJ/mol (3.7%), and passes the marks that were set beforehand.", "check_of_the_search": "Of 139 random reactions that were searched again, with 2.5 times the effort and other random starts, 0 of 263 species and 2 of 32 saddles came out over 4 kJ/mol lower. The largest fall in a barrier was 41 kJ/mol (13%). The reaction enthalpies moved by a mean of 0.1 kJ/mol (0.04%). That leaves out 1 whose repeat hadn't ended.", "products_less_reactants": {"enthalpy_at_298_K_kJ_per_mol": {"ωB97M-V": 63.9, "PBE0-D3(BJ)": 75.8, "r²SCAN-D4": 69.1, "ωB97M(2)": 67.0, "CCSD(T)": 61.4}, "agreement": "The 5 values agree on its sign. They span 14 kJ/mol, or 22% of ωB97M-V's.", "its_parts_kJ_per_mol": {"ωB97M-V electronic energy": 75.5, "spin–orbit shift": 0.0, "PBE0-D3(BJ) zero-point energy": -14.2, "heating to 298 K": 2.6}, "PBE0-D3(BJ)_entropy_at_298_K_J_per_mol_K": 165, "ωB97M-V_Gibbs_energy_at_1_bar_kJ_per_mol": {"298 K": 15, "500 K": -21, "700 K": -56}, "D3(BJ)_dispersion's_part_of_PBE0's_value_kJ_per_mol": 12.4}, "barrier": {"path": "One step, in the reactant's spin, in which a hydrogen moves from the alkyl group's second carbon to the ligand's donor atom, whose bond to that group breaks. No other mechanism was searched, and one may be faster.", "search": "It's the lowest found in 48 tries with the learned potential OrbMol-v2, refined in PBE0-D3(BJ). Only the potential's own saddle, which lies close by, was followed downhill to both sides.", "check_against_measurements": "This kind of step is unchecked, as the check had no such case. A check on 9 measured activation energies (of β-hydride elimination from alkyls of B, Al and Ga, and of the decay of SiH4, Si2H6 and GeH4) missed its marks, as only 5 gave a saddle in PBE0. With ωB97M-V added for such saddles, 9 of the same cases give one, and ωB97M-V is off by a mean of 10 kJ/mol (6.3%), and most on Si2H6, whose saddle lies under its products. Its changes between like molecules are 83% off, and too few are clear for a verdict.", "from_the_separate_reactants_to_the_saddle_without_tunnelling": {"enthalpy_at_298_K_kJ_per_mol": {"ωB97M-V": 257.4, "PBE0-D3(BJ)": 254.2, "r²SCAN-D4": 240.2, "ωB97M(2)": 255.2, "CCSD(T)": 259.7}, "agreement": "The 5 values agree on its sign. They span 19 kJ/mol, or 8% of ωB97M-V's.", "its_parts_kJ_per_mol": {"ωB97M-V electronic energy": 278.5, "spin–orbit shift": -0.2, "PBE0-D3(BJ) zero-point energy": -21.0, "heating to 298 K": 0.1}, "PBE0-D3(BJ)_entropy_at_298_K_J_per_mol_K": 1, "ωB97M-V_Gibbs_energy_at_1_bar_kJ_per_mol": {"298 K": 257, "500 K": 256, "700 K": 255}, "D3(BJ)_dispersion's_part_of_PBE0's_value_kJ_per_mol": -0.2}, "saddle_in_PBE0-D3(BJ)": {"imaginary_wavenumber_cm⁻¹": 1605, "breaking": [{"bond": "C–H", "length_Å": 1.289, "order": 0.45}, {"bond": "O–C", "length_Å": 2.067, "order": 0.31}], "forming": [{"bond": "O–H", "length_Å": 1.412, "order": 0.25}], "moving_hydrogen's_intrinsic_charge_e": 0.35, "centre's_intrinsic_charge_e": 1.81, "atoms_Å": "Ta 0.000 0.000 0.000; C -3.586 -1.250 0.314; C -2.492 -1.657 -0.648; O -1.602 -0.600 -0.883; H -4.292 -2.069 0.467; H -3.162 -0.981 1.285; H -4.135 -0.388 -0.069; H -1.946 -2.521 -0.251; H -2.928 -1.952 -1.609; C 0.776 -3.042 2.782; C -0.279 -2.037 2.377; O -0.052 -1.572 1.084; H 1.766 -2.584 2.754; H 0.776 -3.896 2.102; H 0.589 -3.405 3.795; H -0.275 -1.182 3.066; H -1.274 -2.498 2.430; C -1.246 2.547 2.690; C 0.101 2.301 2.047; O 0.234 0.967 1.647; H -2.052 2.352 1.979; H -1.386 1.891 3.552; H -1.331 3.583 3.027; H 0.902 2.523 2.762; H 0.235 2.965 1.185; C 2.372 0.199 -3.320; C 2.349 1.099 -2.258; O 1.564 -0.298 -0.953; H 1.901 -0.456 -2.315; H 1.588 0.250 -4.065; H 3.309 -0.258 -3.611; H 3.222 1.246 -1.635; H 1.504 1.756 -2.082; C -1.216 3.206 -2.534; C -1.488 2.450 -1.251; O -0.373 1.709 -0.866; H -2.090 3.791 -2.831; H -0.374 3.890 -2.409; H -0.981 2.511 -3.343; H -2.340 1.772 -1.389; H -1.758 3.158 -0.456"}}, "rates": {"method": "Transition-state theory for this one path, with no tunnelling or recrossing. It's capped where the step or its reverse would outrun the collisions of hard spheres 5 Å across. It's the forward rate alone, in the high-pressure limit, so a small molecule at a reactor's pressure can be far slower, and a surface far faster. The rates aren't checked against measurements, and an error of 10 kJ/mol changes one 8-fold at 300 °C. The methods share their entropies, whose error can be tenfold too, and isn't in the spread.", "200 °C": {"log10_of_the_rate_per_s": {"ωB97M-V": -15.3, "PBE0-D3(BJ)": -15.0, "r²SCAN-D4": -13.4, "ωB97M(2)": -15.1, "CCSD(T)": -15.6}, "spread_across_methods_in_powers_of_ten": 2.1, "in_ωB97M-V": {"set_by": "the saddle", "ΔH_kJ_per_mol": 258, "log10_of_the_prefactor_of_exp(−ΔH/RT)_per_s": 13.2}}, "300 °C": {"log10_of_the_rate_per_s": {"ωB97M-V": -10.3, "PBE0-D3(BJ)": -10.0, "r²SCAN-D4": -8.7, "ωB97M(2)": -10.1, "CCSD(T)": -10.5}, "spread_across_methods_in_powers_of_ten": 1.8, "in_ωB97M-V": {"set_by": "the saddle", "ΔH_kJ_per_mol": 259, "log10_of_the_prefactor_of_exp(−ΔH/RT)_per_s": 13.3}}, "400 °C": {"log10_of_the_rate_per_s": {"ωB97M-V": -6.7, "PBE0-D3(BJ)": -6.4, "r²SCAN-D4": -5.3, "ωB97M(2)": -6.5, "CCSD(T)": -6.9}, "spread_across_methods_in_powers_of_ten": 1.5, "in_ωB97M-V": {"set_by": "the saddle", "ΔH_kJ_per_mol": 259, "log10_of_the_prefactor_of_exp(−ΔH/RT)_per_s": 13.4}}}, "species": [{"species": "Ta(OEt)5", "name": "pentaethoxotantalum", "formula": "C10H25O5Ta", "spin": "singlet", "starts_relaxed": {"by the learned potential": 56, "by DFT, until clearly higher": 2}, "in_PBE0-D3(BJ)": {"bonds_to_the_centre": [{"ligand": "OEt", "count": 4, "distances_Å": {"Ta–O": 1.912}, "bond_order": 0.9, "relaxed_force_constant_N_per_m": 333, "ligand's_intrinsic_charge_e": -0.38}, {"ligand": "OEt", "count": 1, "distances_Å": {"Ta–O": 1.892}, "bond_order": 0.94, "relaxed_force_constant_N_per_m": 379, "ligand's_intrinsic_charge_e": -0.35}], "angles_degrees": {"O–Ta–O": [86, 87, 90, 91, 92, 95, 119, 122, 173]}, "centre's_charge_e": {"intrinsic": 1.83, "Bader": 3.01}, "dipole_moment_D": 1.16, "highest_filled_level_eV": -7.57, "orbital_gap_eV": 7.32, "zero_point_energy_kJ_per_mol": 924.0, "entropy_at_298_K_J_per_mol_K": 685, "strongest_harmonic_infrared_bands_[cm⁻¹,km/mol]": [[570, 363], [1106, 243], [1143, 671], [1175, 997], [3126, 249]], "atoms_Å": "Ta 0.000 0.000 0.000; C -3.461 -1.423 0.446; C -2.456 -1.678 -0.654; O -1.619 -0.565 -0.845; H -4.126 -2.281 0.567; H -2.953 -1.248 1.397; H -4.068 -0.545 0.217; H -1.851 -2.560 -0.418; H -2.972 -1.873 -1.600; C 1.082 -3.160 2.527; C -0.114 -2.308 2.164; O 0.096 -1.640 0.961; H 1.972 -2.538 2.639; H 1.277 -3.900 1.750; H 0.904 -3.684 3.469; H -0.306 -1.566 2.950; H -1.010 -2.937 2.079; C -1.713 2.417 2.397; C -0.246 2.201 2.104; O -0.003 0.878 1.699; H -2.312 2.247 1.500; H -2.056 1.730 3.172; H -1.891 3.440 2.739; H 0.352 2.391 3.002; H 0.091 2.895 1.326; C 1.859 -0.206 -3.310; C 2.291 0.387 -1.990; O 1.639 -0.241 -0.913; H 2.072 -1.276 -3.341; H 0.786 -0.065 -3.459; H 2.386 0.276 -4.136; H 3.368 0.259 -1.846; H 2.071 1.461 -1.967; C -0.738 3.084 -2.757; C -1.263 2.503 -1.462; O -0.311 1.687 -0.857; H -1.489 3.729 -3.219; H 0.160 3.677 -2.576; H -0.489 2.288 -3.460; H -2.167 1.909 -1.651; H -1.538 3.313 -0.775"}}, {"species": "Ta(OH)(OEt)4", "name": "tetraethoxo(hydroxo)tantalum", "formula": "C8H21O5Ta", "spin": "singlet", "starts_relaxed": {"by the learned potential": 48, "by DFT, until clearly higher": 2}, "in_PBE0-D3(BJ)": {"bonds_to_the_centre": [{"ligand": "OH", "count": 1, "distances_Å": {"Ta–O": 1.939}, "bond_order": 0.88, "relaxed_force_constant_N_per_m": 333, "ligand's_intrinsic_charge_e": -0.42}, {"ligand": "OEt", "count": 1, "distances_Å": {"Ta–O": 1.886}, "bond_order": 0.95, "relaxed_force_constant_N_per_m": 388, "ligand's_intrinsic_charge_e": -0.34}, {"ligand": "OEt", "count": 3, "distances_Å": {"Ta–O": 1.908}, "bond_order": 0.91, "relaxed_force_constant_N_per_m": 341, "ligand's_intrinsic_charge_e": -0.36}], "angles_degrees": {"O–Ta–O": [84, 88, 90, 93, 96, 118, 119, 123, 170]}, "centre's_charge_e": {"intrinsic": 1.85, "Bader": 3.01}, "dipole_moment_D": 0.87, "highest_filled_level_eV": -7.67, "orbital_gap_eV": 7.29, "zero_point_energy_kJ_per_mol": 775.6, "entropy_at_298_K_J_per_mol_K": 631, "strongest_harmonic_infrared_bands_[cm⁻¹,km/mol]": [[935, 172], [1106, 176], [1143, 374], [1176, 947], [3126, 186]], "atoms_Å": "Ta 0.000 0.000 0.000; O -0.341 1.280 -1.416; H -1.016 1.937 -1.243; C 3.386 1.601 0.828; C 2.774 0.289 1.258; O 1.368 0.358 1.249; H 3.068 2.410 1.488; H 4.476 1.538 0.857; H 3.083 1.849 -0.191; H 3.087 0.034 2.276; H 3.099 -0.518 0.593; C 3.095 -0.671 -2.738; C 1.598 -0.835 -2.604; O 1.206 -0.760 -1.268; H 3.409 0.302 -2.354; H 3.620 -1.447 -2.178; H 3.394 -0.740 -3.786; H 1.075 -0.052 -3.166; H 1.288 -1.803 -3.016; C -1.621 -2.941 -1.783; C -0.776 -2.907 -0.530; O -0.902 -1.676 0.135; H -1.538 -3.913 -2.275; H -1.294 -2.173 -2.487; H -2.671 -2.763 -1.545; H 0.276 -3.086 -0.777; H -1.093 -3.693 0.163; C -3.630 1.316 0.252; C -2.770 0.690 1.330; O -1.414 0.764 1.022; H -4.687 1.249 0.521; H -3.490 0.801 -0.701; H -3.382 2.371 0.119; H -2.938 1.196 2.287; H -3.042 -0.365 1.460"}}, {"species": "C2H4", "name": "ethylene", "formula": "C2H4", "smiles": "C=C", "spin": "singlet"}], "run_times": ["search over shapes, conformers and spins, with the learned potential OrbMol-v2, 3 runs (6 to 41 atoms): 14 to 903 s each on 4 vCPUs (AMD EPYC).", "PBE0-D3(BJ) relaxations and vibrations, in the DFT code, 2 runs (35 to 41 atoms): 757 to 884 s each on 16 vCPUs (AMD EPYC).", "single points in four functionals, with PBE0's charges and bond orders, in the DFT code, 3 runs (35 to 41 atoms): 231 to 353 s each on 16 vCPUs (AMD EPYC).", "PBE0-D3(BJ) relaxations and vibrations, in the DFT code (6 atoms): 10 s on 4 vCPUs (AMD EPYC).", "single points in four functionals, with PBE0's charges and bond orders, in the DFT code (6 atoms): 17 s on 4 vCPUs (AMD EPYC).", "PBE0 single points without and with spin–orbit coupling, in the DFT code, 3 runs (35 to 41 atoms): 17 to 48 s each on 16 vCPUs (AMD EPYC).", "CCSD(T) in a triple-zeta basis, and MP2 in a quadruple-zeta one, in the DFT code, 3 runs (35 to 41 atoms): 79 to 209 s each on one H200.", "PBE0 single points without and with spin–orbit coupling, in the DFT code (6 atoms): 3 s on 4 vCPUs (AMD EPYC).", "CCSD(T) in a triple-zeta basis, and MP2 in a quadruple-zeta one, in the DFT code (6 atoms): 5 s on 4 vCPUs (AMD EPYC).", "search for the saddle point, with the learned potential OrbMol-v2 (41 atoms): 2,722 s on 4 vCPUs (AMD EPYC).", "PBE0-D3(BJ) saddle search and vibrations, in the DFT code (41 atoms): 801 s on 16 vCPUs (AMD EPYC)."]}